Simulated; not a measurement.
{"series": "on several surfaces: AlCl₃ monomer binds at X–H and loses Cl as HCl", "what_changes": "the surface", "about": "These values are gathered from the members' own records, and the series may have further members that aren't given here. A pair of members is compared in the methods that have both. The methods disagree on it if two put it in opposite orders, each by more than any stated margin, and it's otherwise too close to tell if one is within that margin. Signs are counted likewise. A percentage is null where the mean size is within the margin. Agreement between methods doesn't show that they're right.", "quantities": [{"quantity": "the barrier from the lowest earlier minimum on the surface to the saddle, in eV", "methods_and_checks": [{"for": ["AlN(10-10), with one NH₂ on each top Al and one H on each top N", "TiN(111), with a full layer of NH in the places of the next N", "amorphous HfO₂ with 6.7 OH per nm²", "amorphous Ta₂O₅ with 4.7 OH per nm²", "hydroxylated anatase TiO₂(001), with 4.7 terminal OH per nm²", "hydroxylated bixbyite In₂O₃(111), with 3.4 bridging OH per nm²", "hydroxylated hexagonal La₂O₃(0001), with 10.0 OH per nm²", "hydroxylated monoclinic HfO₂(001), with 7.6 bridging OH per nm²", "hydroxylated monoclinic ZrO₂(001), with 7.5 bridging OH per nm²", "hydroxylated wurtzite ZnO(0001), with 5.6 bridging OH per nm²", "hydroxylated wurtzite ZnO(10-10), with 3.0 terminal OH, 3.0 bridging OH and 3.0 H₂O per nm²", "hydroxylated α-Al₂O₃(0001), with 15.3 bridging OH per nm²", "hydroxylated β-Ga₂O₃(010), with 5.8 terminal OH and 5.8 bridging OH per nm²"], "about": "Plane-wave PAW DFT on slabs in the DFT code, with no zero-point terms. A learned potential proposed the structures, r²SCAN+rVV10 converged them, and any other method is a single point on those. This sort of step missed our check against measurements. Against 4 measured apparent activation energies, of silanes with silica's OH and of water with Al–CH₃, with zero-point terms added, r²SCAN+rVV10 was off by 0.27 eV on average (31% of their mean size), and too low in 2. On the same structures the error was 0.26 eV (30%) in HSE06-D3(BJ), 0.28 eV (33%) in rev-vdW-DF2, 0.48 eV (56%) in RPBE. Of 5 differences over 0.3 eV between those cases, r²SCAN+rVV10 had the right sign in 3, and was off by 0.45 eV (55%) on average. One reference was measured in supercritical CO₂, and one is our slope through two measured rates. No barrier of a metal precursor, or on a nitride, was checked. As a rough test of energies, one molecule's ligand exchanges in r²SCAN+rVV10 released this share of a whole cycle's measured heat, which includes the film's condensation: 72% for Al₂O₃. RPBE has no dispersion term, so can put a state that dispersion binds, as it does a large adsorbed molecule, far too high. The methods' agreement is therefore also counted without it."}, {"for": ["Ge(100)-(2×1), with one H on each dimer atom"], "about": "Plane-wave PAW DFT on slabs in the DFT code, with no zero-point terms. A learned potential proposed the structures, r²SCAN+rVV10 converged them, and any other method is a single point on those. This sort of step hasn't been checked against measurements. Where 17 of our saddles' energies from the gas were set against experiments, mostly for small molecules on silicon and metals, r²SCAN+rVV10 was off by 0.38 eV on average (70% of their mean size), and too low in 16. On the same structures the error was 0.30 eV (55%) in rev-vdW-DF2, 0.28 eV (51%) in RPBE. RPBE has no dispersion term, so can put a state that dispersion binds, as it does a large adsorbed molecule, far too high. The methods' agreement is therefore also counted without it."}, {"for": ["Ge(100)-(2×1), with one OH and one H on each dimer, and every OH on the same side of the row", "amorphous SiO₂ with 4.1 OH per nm²", "α-cristobalite SiO₂(101) with 4.9 NH₂ per nm²", "α-cristobalite SiO₂(101) with 4.9 single silanols per nm²", "β-Si₃N₄(0001) with 6.0 NH₂ and 6.0 NH per nm²"], "about": "Plane-wave PAW DFT on slabs in the DFT code, with no zero-point terms. A learned potential proposed the structures, r²SCAN+rVV10 converged them, and any other method is a single point on those. This sort of step missed our check against measurements. Against 4 measured apparent activation energies, of silanes with silica's OH and of water with Al–CH₃, with zero-point terms added, r²SCAN+rVV10 was off by 0.27 eV on average (31% of their mean size), and too low in 2. On the same structures the error was 0.26 eV (30%) in HSE06-D3(BJ), 0.28 eV (33%) in rev-vdW-DF2, 0.48 eV (56%) in RPBE. Of 5 differences over 0.3 eV between those cases, r²SCAN+rVV10 had the right sign in 3, and was off by 0.45 eV (55%) on average. One reference was measured in supercritical CO₂, and one is our slope through two measured rates. No barrier of a metal precursor, or on a nitride, was checked. As a rough test of energies, one molecule's ligand exchanges in r²SCAN+rVV10 released this share of a whole cycle's measured heat, which includes the film's condensation: 72% for Al₂O₃. RPBE has no dispersion term, so can put a state that dispersion binds, as it does a large adsorbed molecule, far too high. The methods' agreement is therefore also counted without it. A value “on a cluster” is a hybrid's on the slab, corrected to the named method on a cluster that is cut from it, and so isn't independent of that hybrid's."}, {"for": ["Si(100)-(2×1), with one H on each dimer atom", "Si₀.₅Ge₀.₅(100)-(2×1), with one H on each dimer atom"], "about": "Plane-wave PAW DFT on slabs in the DFT code, with no zero-point terms. A learned potential proposed the structures, r²SCAN+rVV10 converged them, and any other method is a single point on those. This sort of step hasn't been checked against measurements. Where 17 of our saddles' energies from the gas were set against experiments, mostly for small molecules on silicon and metals, r²SCAN+rVV10 was off by 0.38 eV on average (70% of their mean size), and too low in 16. On the same structures the error was 0.30 eV (55%) in rev-vdW-DF2, 0.28 eV (51%) in RPBE. RPBE has no dispersion term, so can put a state that dispersion binds, as it does a large adsorbed molecule, far too high. The methods' agreement is therefore also counted without it. A value “on a cluster” is a hybrid's on the slab, corrected to the named method on a cluster that is cut from it, and so isn't independent of that hybrid's."}], "members": [{"member": "AlN(10-10), with one NH₂ on each top Al and one H on each top N", "note": "Its own record lists a doubt. Its largest rise ends at a product far above its lowest.", "r²SCAN+rVV10": 0.71, "HSE06-D3(BJ)": 0.71, "rev-vdW-DF2": 0.63, "RPBE": 0.46, "ωB97M-V": 0.79}, {"member": "Ge(100)-(2×1), with one H on each dimer atom", "note": "Its own record lists a doubt.", "r²SCAN+rVV10": 1.37, "HSE06-D3(BJ)": 1.38, "rev-vdW-DF2": 1.24, "RPBE": 1.27, "ωB97M-V": 1.69}, {"member": "Ge(100)-(2×1), with one OH and one H on each dimer, and every OH on the same side of the row", "r²SCAN+rVV10": 0.89, "CCSD(T) on a cluster": 0.99, "HSE06-D3(BJ)": 0.95, "rev-vdW-DF2": 0.85, "RPBE": 1.03, "ωB97M-V": 1.01}, {"member": "Si(100)-(2×1), with one H on each dimer atom", "r²SCAN+rVV10": 1.49, "CCSD(T) on a cluster": 1.72, "HSE06-D3(BJ)": 1.43, "rev-vdW-DF2": 1.41, "RPBE": 1.44, "ωB97M-V": 1.73}, {"member": "Si₀.₅Ge₀.₅(100)-(2×1), with one H on each dimer atom", "r²SCAN+rVV10": 1.46, "CCSD(T) on a cluster": 1.7, "HSE06-D3(BJ)": 1.41, "rev-vdW-DF2": 1.37, "RPBE": 1.32, "ωB97M-V": 1.72}, {"member": "TiN(111), with a full layer of NH in the places of the next N", "note": "Its own record lists a doubt. ", "r²SCAN+rVV10": 0.94, "rev-vdW-DF2": 0.86, "RPBE": 0.98}, {"member": "amorphous HfO₂ with 6.7 OH per nm²", "note": "Its own record lists a doubt. It lies at whichever site of one amorphous patch its own search chose, so a difference from another member can be that of their sites.", "r²SCAN+rVV10": 0.9, "HSE06-D3(BJ)": 0.86, "rev-vdW-DF2": 0.84, "RPBE": 1.15, "ωB97M-V": 0.91}, {"member": "amorphous SiO₂ with 4.1 OH per nm²", "note": "Its own record lists a doubt. It lies at whichever site of one amorphous patch its own search chose, so a difference from another member can be that of their sites.", "r²SCAN+rVV10": 0.7, "CCSD(T) on a cluster": 0.88, "HSE06-D3(BJ)": 0.8, "rev-vdW-DF2": 0.69, "RPBE": 0.8, "ωB97M-V": 0.82}, {"member": "amorphous Ta₂O₅ with 4.7 OH per nm²", "note": "Its own record lists a doubt. It lies at whichever site of one amorphous patch its own search chose, so a difference from another member can be that of their sites.", "r²SCAN+rVV10": 1.19, "HSE06-D3(BJ)": 1.16, "rev-vdW-DF2": 1.18, "RPBE": 1.13, "ωB97M-V": 1.18}, {"member": "hydroxylated anatase TiO₂(001), with 4.7 terminal OH per nm²", "r²SCAN+rVV10": 0.83, "HSE06-D3(BJ)": 0.94, "rev-vdW-DF2": 0.91, "RPBE": 1.26, "ωB97M-V": 1.0}, {"member": "hydroxylated bixbyite In₂O₃(111), with 3.4 bridging OH per nm²", "note": "Its own record lists a doubt. Its saddle is very loose, or another motion's.", "r²SCAN+rVV10": 1.18, "HSE06-D3(BJ)": 1.1, "rev-vdW-DF2": 1.12, "RPBE": 1.15, "ωB97M-V": 1.2}, {"member": "hydroxylated hexagonal La₂O₃(0001), with 10.0 OH per nm²", "note": "Its own record lists a doubt. Its barrier is out of a deeper well, in which a ligand has passed to the surface. Its saddle is very loose, or another motion's.", "r²SCAN+rVV10": 1.36, "HSE06-D3(BJ)": 1.43, "rev-vdW-DF2": 1.26, "RPBE": 1.18, "ωB97M-V": 1.34}, {"member": "hydroxylated monoclinic HfO₂(001), with 7.6 bridging OH per nm²", "r²SCAN+rVV10": 0.95, "HSE06-D3(BJ)": 0.99, "rev-vdW-DF2": 0.86, "RPBE": 0.89, "ωB97M-V": 1.09}, {"member": "hydroxylated monoclinic ZrO₂(001), with 7.5 bridging OH per nm²", "note": "Its own record lists a doubt.", "r²SCAN+rVV10": 0.98, "HSE06-D3(BJ)": 0.99, "rev-vdW-DF2": 0.84, "RPBE": 0.68, "ωB97M-V": 1.09}, {"member": "hydroxylated wurtzite ZnO(0001), with 5.6 bridging OH per nm²", "note": "Its own record lists a doubt. Its barrier is out of a deeper well, in which a ligand has passed to the surface. ", "r²SCAN+rVV10": 2.23, "HSE06-D3(BJ)": 2.39, "rev-vdW-DF2": 2.11, "RPBE": 2.08, "ωB97M-V": 2.2}, {"member": "hydroxylated wurtzite ZnO(10-10), with 3.0 terminal OH, 3.0 bridging OH and 3.0 H₂O per nm²", "note": "Its own record lists a doubt. Its barrier is out of a deeper well, in which a bond has already changed.", "r²SCAN+rVV10": 0.83, "HSE06-D3(BJ)": 0.91, "rev-vdW-DF2": 0.7, "RPBE": 0.71, "ωB97M-V": 0.9}, {"member": "hydroxylated α-Al₂O₃(0001), with 15.3 bridging OH per nm²", "r²SCAN+rVV10": 1.12, "HSE06-D3(BJ)": 1.16, "rev-vdW-DF2": 1.04, "RPBE": 1.05, "ωB97M-V": 1.2}, {"member": "hydroxylated β-Ga₂O₃(010), with 5.8 terminal OH and 5.8 bridging OH per nm²", "note": "Its own record lists a doubt. A deeper minimum, in which a bond had already parted, isn't counted. Its largest rise ends at a product far above its lowest. Its barrier is out of a deeper well, in which a ligand has passed to the surface. Its saddle is very loose, or another motion's.", "r²SCAN+rVV10": 1.16, "HSE06-D3(BJ)": 1.15, "rev-vdW-DF2": 1.0, "RPBE": 0.64, "ωB97M-V": 1.13}, {"member": "α-cristobalite SiO₂(101) with 4.9 NH₂ per nm²", "note": "Its own record lists a doubt.", "r²SCAN+rVV10": 1.11, "CCSD(T) on a cluster": 1.22, "HSE06-D3(BJ)": 1.14, "rev-vdW-DF2": 1.1, "RPBE": 1.34, "ωB97M-V": 1.18}, {"member": "α-cristobalite SiO₂(101) with 4.9 single silanols per nm²", "note": "Its own record lists a doubt.", "r²SCAN+rVV10": 0.6, "CCSD(T) on a cluster": 0.7, "HSE06-D3(BJ)": 0.62, "rev-vdW-DF2": 0.59, "RPBE": 0.8, "ωB97M-V": 0.67}, {"member": "β-Si₃N₄(0001) with 6.0 NH₂ and 6.0 NH per nm²", "note": "Its own record lists a doubt. Its saddle is very loose, or another motion's.", "r²SCAN+rVV10": 1.41, "CCSD(T) on a cluster": 1.42, "HSE06-D3(BJ)": 1.39, "rev-vdW-DF2": 1.34, "RPBE": 1.52, "ωB97M-V": 1.39}], "agreement": {"margin": 0.03, "all methods but RPBE and CCSD(T) on a cluster": {"on_each_member's_sign": {"agree": 21, "disagree": 0}, "on_each_pair's_order": {"agree": 173, "disagree": 14, "too_close_to_tell": 23}}, "all methods": {"on_each_member's_sign": {"agree": 21, "disagree": 0}, "on_each_pair's_order": {"agree": 143, "disagree": 46, "too_close_to_tell": 21}}, "rev-vdW-DF2 against r²SCAN+rVV10": {"on_each_member's_sign": {"agree": 21, "disagree": 0}, "on_each_pair's_order": {"agree": 182, "disagree": 7, "too_close_to_tell": 21}, "mean_difference": -0.07, "mean_absolute_difference_as_percent_of_the_mean_size": 7.0, "mean_absolute_difference_in_changes_between_members_as_percent_of_their_mean_size": 15.8}, "HSE06-D3(BJ) against r²SCAN+rVV10": {"on_each_member's_sign": {"agree": 20, "disagree": 0}, "on_each_pair's_order": {"agree": 165, "disagree": 5, "too_close_to_tell": 20}, "mean_difference": 0.022, "mean_absolute_difference_as_percent_of_the_mean_size": 4.5, "mean_absolute_difference_in_changes_between_members_as_percent_of_their_mean_size": 17.8}, "ωB97M-V against r²SCAN+rVV10": {"on_each_member's_sign": {"agree": 20, "disagree": 0}, "on_each_pair's_order": {"agree": 169, "disagree": 4, "too_close_to_tell": 17}, "mean_difference": 0.0885, "mean_absolute_difference_as_percent_of_the_mean_size": 8.9, "mean_absolute_difference_in_changes_between_members_as_percent_of_their_mean_size": 27.9}, "RPBE against r²SCAN+rVV10": {"on_each_member's_sign": {"agree": 21, "disagree": 0}, "on_each_pair's_order": {"agree": 151, "disagree": 39, "too_close_to_tell": 20}, "mean_difference": -0.0252, "mean_absolute_difference_as_percent_of_the_mean_size": 15.1, "mean_absolute_difference_in_changes_between_members_as_percent_of_their_mean_size": 61.0}, "CCSD(T) on a cluster against r²SCAN+rVV10": {"on_each_member's_sign": {"agree": 7, "disagree": 0}, "on_each_pair's_order": {"agree": 20, "disagree": 0, "too_close_to_tell": 1}, "mean_difference": 0.139, "mean_absolute_difference_as_percent_of_the_mean_size": 12.7, "mean_absolute_difference_in_changes_between_members_as_percent_of_their_mean_size": 21.9}}}, {"quantity": "the largest rise on the whole way from the reactants to the products, any desorption included, in eV", "methods_and_checks": [{"for": ["AlN(10-10), with one NH₂ on each top Al and one H on each top N", "TiN(111), with a full layer of NH in the places of the next N", "amorphous HfO₂ with 6.7 OH per nm²", "amorphous Ta₂O₅ with 4.7 OH per nm²", "hydroxylated anatase TiO₂(001), with 4.7 terminal OH per nm²", "hydroxylated bixbyite In₂O₃(111), with 3.4 bridging OH per nm²", "hydroxylated hexagonal La₂O₃(0001), with 10.0 OH per nm²", "hydroxylated monoclinic HfO₂(001), with 7.6 bridging OH per nm²", "hydroxylated monoclinic ZrO₂(001), with 7.5 bridging OH per nm²", "hydroxylated wurtzite ZnO(0001), with 5.6 bridging OH per nm²", "hydroxylated wurtzite ZnO(10-10), with 3.0 terminal OH, 3.0 bridging OH and 3.0 H₂O per nm²", "hydroxylated α-Al₂O₃(0001), with 15.3 bridging OH per nm²", "hydroxylated β-Ga₂O₃(010), with 5.8 terminal OH and 5.8 bridging OH per nm²"], "about": "Plane-wave PAW DFT on slabs in the DFT code, with no zero-point terms. A learned potential proposed the structures, r²SCAN+rVV10 converged them, and any other method is a single point on those. This sort of step missed our check against measurements. Against 4 measured apparent activation energies, of silanes with silica's OH and of water with Al–CH₃, with zero-point terms added, r²SCAN+rVV10 was off by 0.27 eV on average (31% of their mean size), and too low in 2. On the same structures the error was 0.26 eV (30%) in HSE06-D3(BJ), 0.28 eV (33%) in rev-vdW-DF2, 0.48 eV (56%) in RPBE. Of 5 differences over 0.3 eV between those cases, r²SCAN+rVV10 had the right sign in 3, and was off by 0.45 eV (55%) on average. One reference was measured in supercritical CO₂, and one is our slope through two measured rates. No barrier of a metal precursor, or on a nitride, was checked. As a rough test of energies, one molecule's ligand exchanges in r²SCAN+rVV10 released this share of a whole cycle's measured heat, which includes the film's condensation: 72% for Al₂O₃. RPBE has no dispersion term, so can put a state that dispersion binds, as it does a large adsorbed molecule, far too high. The methods' agreement is therefore also counted without it."}, {"for": ["Ge(100)-(2×1), with one H on each dimer atom"], "about": "Plane-wave PAW DFT on slabs in the DFT code, with no zero-point terms. A learned potential proposed the structures, r²SCAN+rVV10 converged them, and any other method is a single point on those. This sort of step hasn't been checked against measurements. Where 17 of our saddles' energies from the gas were set against experiments, mostly for small molecules on silicon and metals, r²SCAN+rVV10 was off by 0.38 eV on average (70% of their mean size), and too low in 16. On the same structures the error was 0.30 eV (55%) in rev-vdW-DF2, 0.28 eV (51%) in RPBE. RPBE has no dispersion term, so can put a state that dispersion binds, as it does a large adsorbed molecule, far too high. The methods' agreement is therefore also counted without it."}, {"for": ["Ge(100)-(2×1), with one OH and one H on each dimer, and every OH on the same side of the row", "amorphous SiO₂ with 4.1 OH per nm²", "α-cristobalite SiO₂(101) with 4.9 NH₂ per nm²", "α-cristobalite SiO₂(101) with 4.9 single silanols per nm²", "β-Si₃N₄(0001) with 6.0 NH₂ and 6.0 NH per nm²"], "about": "Plane-wave PAW DFT on slabs in the DFT code, with no zero-point terms. A learned potential proposed the structures, r²SCAN+rVV10 converged them, and any other method is a single point on those. This sort of step missed our check against measurements. Against 4 measured apparent activation energies, of silanes with silica's OH and of water with Al–CH₃, with zero-point terms added, r²SCAN+rVV10 was off by 0.27 eV on average (31% of their mean size), and too low in 2. On the same structures the error was 0.26 eV (30%) in HSE06-D3(BJ), 0.28 eV (33%) in rev-vdW-DF2, 0.48 eV (56%) in RPBE. Of 5 differences over 0.3 eV between those cases, r²SCAN+rVV10 had the right sign in 3, and was off by 0.45 eV (55%) on average. One reference was measured in supercritical CO₂, and one is our slope through two measured rates. No barrier of a metal precursor, or on a nitride, was checked. As a rough test of energies, one molecule's ligand exchanges in r²SCAN+rVV10 released this share of a whole cycle's measured heat, which includes the film's condensation: 72% for Al₂O₃. RPBE has no dispersion term, so can put a state that dispersion binds, as it does a large adsorbed molecule, far too high. The methods' agreement is therefore also counted without it. A value “on a cluster” is a hybrid's on the slab, corrected to the named method on a cluster that is cut from it, and so isn't independent of that hybrid's."}, {"for": ["Si(100)-(2×1), with one H on each dimer atom", "Si₀.₅Ge₀.₅(100)-(2×1), with one H on each dimer atom"], "about": "Plane-wave PAW DFT on slabs in the DFT code, with no zero-point terms. A learned potential proposed the structures, r²SCAN+rVV10 converged them, and any other method is a single point on those. This sort of step hasn't been checked against measurements. Where 17 of our saddles' energies from the gas were set against experiments, mostly for small molecules on silicon and metals, r²SCAN+rVV10 was off by 0.38 eV on average (70% of their mean size), and too low in 16. On the same structures the error was 0.30 eV (55%) in rev-vdW-DF2, 0.28 eV (51%) in RPBE. RPBE has no dispersion term, so can put a state that dispersion binds, as it does a large adsorbed molecule, far too high. The methods' agreement is therefore also counted without it. A value “on a cluster” is a hybrid's on the slab, corrected to the named method on a cluster that is cut from it, and so isn't independent of that hybrid's."}], "members": [{"member": "AlN(10-10), with one NH₂ on each top Al and one H on each top N", "note": "Its own record lists a doubt. Its largest rise ends at a product far above its lowest.", "r²SCAN+rVV10": 1.47, "HSE06-D3(BJ)": 1.49, "rev-vdW-DF2": 1.29, "RPBE": 0.57, "ωB97M-V": 1.44}, {"member": "Ge(100)-(2×1), with one H on each dimer atom", "note": "Its own record lists a doubt.", "r²SCAN+rVV10": 1.64, "HSE06-D3(BJ)": 1.57, "rev-vdW-DF2": 1.43, "RPBE": 1.31, "ωB97M-V": 1.69}, {"member": "Ge(100)-(2×1), with one OH and one H on each dimer, and every OH on the same side of the row", "r²SCAN+rVV10": 1.12, "CCSD(T) on a cluster": 1.03, "HSE06-D3(BJ)": 1.14, "rev-vdW-DF2": 1.06, "RPBE": 1.03, "ωB97M-V": 1.12}, {"member": "Si(100)-(2×1), with one H on each dimer atom", "r²SCAN+rVV10": 1.71, "CCSD(T) on a cluster": 1.72, "HSE06-D3(BJ)": 1.61, "rev-vdW-DF2": 1.52, "RPBE": 1.5, "ωB97M-V": 1.74}, {"member": "Si₀.₅Ge₀.₅(100)-(2×1), with one H on each dimer atom", "r²SCAN+rVV10": 1.74, "CCSD(T) on a cluster": 1.73, "HSE06-D3(BJ)": 1.65, "rev-vdW-DF2": 1.54, "RPBE": 1.46, "ωB97M-V": 1.8}, {"member": "TiN(111), with a full layer of NH in the places of the next N", "note": "Its own record lists a doubt. ", "r²SCAN+rVV10": 1.2, "rev-vdW-DF2": 1.07, "RPBE": 0.98}, {"member": "amorphous HfO₂ with 6.7 OH per nm²", "note": "Its own record lists a doubt. It lies at whichever site of one amorphous patch its own search chose, so a difference from another member can be that of their sites.", "r²SCAN+rVV10": 1.11, "HSE06-D3(BJ)": 1.09, "rev-vdW-DF2": 0.97, "RPBE": 1.15, "ωB97M-V": 1.01}, {"member": "amorphous SiO₂ with 4.1 OH per nm²", "note": "Its own record lists a doubt. It lies at whichever site of one amorphous patch its own search chose, so a difference from another member can be that of their sites.", "r²SCAN+rVV10": 0.96, "CCSD(T) on a cluster": 0.88, "HSE06-D3(BJ)": 1.01, "rev-vdW-DF2": 0.9, "RPBE": 0.8, "ωB97M-V": 0.88}, {"member": "amorphous Ta₂O₅ with 4.7 OH per nm²", "note": "Its own record lists a doubt. It lies at whichever site of one amorphous patch its own search chose, so a difference from another member can be that of their sites.", "r²SCAN+rVV10": 1.19, "HSE06-D3(BJ)": 1.16, "rev-vdW-DF2": 1.18, "RPBE": 1.13, "ωB97M-V": 1.18}, {"member": "hydroxylated anatase TiO₂(001), with 4.7 terminal OH per nm²", "r²SCAN+rVV10": 0.83, "HSE06-D3(BJ)": 0.94, "rev-vdW-DF2": 0.91, "RPBE": 1.26, "ωB97M-V": 1.0}, {"member": "hydroxylated bixbyite In₂O₃(111), with 3.4 bridging OH per nm²", "note": "Its own record lists a doubt.", "r²SCAN+rVV10": 1.52, "HSE06-D3(BJ)": 1.45, "rev-vdW-DF2": 1.39, "RPBE": 1.15, "ωB97M-V": 1.53}, {"member": "hydroxylated hexagonal La₂O₃(0001), with 10.0 OH per nm²", "note": "Its own record lists a doubt. Its barrier is out of a deeper well, in which a ligand has passed to the surface.", "r²SCAN+rVV10": 1.8, "HSE06-D3(BJ)": 1.89, "rev-vdW-DF2": 1.62, "RPBE": 1.18, "ωB97M-V": 1.74}, {"member": "hydroxylated monoclinic HfO₂(001), with 7.6 bridging OH per nm²", "r²SCAN+rVV10": 0.95, "HSE06-D3(BJ)": 0.99, "rev-vdW-DF2": 0.86, "RPBE": 0.89, "ωB97M-V": 1.09}, {"member": "hydroxylated monoclinic ZrO₂(001), with 7.5 bridging OH per nm²", "note": "Its own record lists a doubt.", "r²SCAN+rVV10": 0.98, "HSE06-D3(BJ)": 0.99, "rev-vdW-DF2": 0.84, "RPBE": 0.76, "ωB97M-V": 1.09}, {"member": "hydroxylated wurtzite ZnO(0001), with 5.6 bridging OH per nm²", "note": "Its own record lists a doubt. Its barrier is out of a deeper well, in which a ligand has passed to the surface. ", "r²SCAN+rVV10": 2.23, "HSE06-D3(BJ)": 2.39, "rev-vdW-DF2": 2.11, "RPBE": 2.08, "ωB97M-V": 2.2}, {"member": "hydroxylated wurtzite ZnO(10-10), with 3.0 terminal OH, 3.0 bridging OH and 3.0 H₂O per nm²", "note": "Its own record lists a doubt. Its barrier is out of a deeper well, in which a bond has already changed.", "r²SCAN+rVV10": 1.14, "HSE06-D3(BJ)": 1.16, "rev-vdW-DF2": 0.94, "RPBE": 0.71, "ωB97M-V": 1.07}, {"member": "hydroxylated α-Al₂O₃(0001), with 15.3 bridging OH per nm²", "r²SCAN+rVV10": 1.38, "HSE06-D3(BJ)": 1.39, "rev-vdW-DF2": 1.23, "RPBE": 1.05, "ωB97M-V": 1.34}, {"member": "hydroxylated β-Ga₂O₃(010), with 5.8 terminal OH and 5.8 bridging OH per nm²", "note": "Its own record lists a doubt. A deeper minimum, in which a bond had already parted, isn't counted. Its largest rise ends at a product far above its lowest. Its barrier is out of a deeper well, in which a ligand has passed to the surface.", "r²SCAN+rVV10": 1.59, "HSE06-D3(BJ)": 1.55, "rev-vdW-DF2": 1.37, "RPBE": 0.67, "ωB97M-V": 1.53}, {"member": "α-cristobalite SiO₂(101) with 4.9 NH₂ per nm²", "note": "Its own record lists a doubt.", "r²SCAN+rVV10": 1.43, "CCSD(T) on a cluster": 1.37, "HSE06-D3(BJ)": 1.46, "rev-vdW-DF2": 1.38, "RPBE": 1.34, "ωB97M-V": 1.39}, {"member": "α-cristobalite SiO₂(101) with 4.9 single silanols per nm²", "note": "Its own record lists a doubt.", "r²SCAN+rVV10": 0.6, "CCSD(T) on a cluster": 0.7, "HSE06-D3(BJ)": 0.62, "rev-vdW-DF2": 0.59, "RPBE": 0.8, "ωB97M-V": 0.67}, {"member": "β-Si₃N₄(0001) with 6.0 NH₂ and 6.0 NH per nm²", "note": "Its own record lists a doubt.", "r²SCAN+rVV10": 1.78, "CCSD(T) on a cluster": 1.75, "HSE06-D3(BJ)": 1.76, "rev-vdW-DF2": 1.66, "RPBE": 1.52, "ωB97M-V": 1.74}], "agreement": {"margin": 0.03, "all methods but RPBE and CCSD(T) on a cluster": {"on_each_member's_sign": {"agree": 21, "disagree": 0}, "on_each_pair's_order": {"agree": 177, "disagree": 12, "too_close_to_tell": 21}}, "all methods": {"on_each_member's_sign": {"agree": 21, "disagree": 0}, "on_each_pair's_order": {"agree": 133, "disagree": 60, "too_close_to_tell": 17}}, "rev-vdW-DF2 against r²SCAN+rVV10": {"on_each_member's_sign": {"agree": 21, "disagree": 0}, "on_each_pair's_order": {"agree": 192, "disagree": 3, "too_close_to_tell": 15}, "mean_difference": -0.12, "mean_absolute_difference_as_percent_of_the_mean_size": 9.4, "mean_absolute_difference_in_changes_between_members_as_percent_of_their_mean_size": 19.3}, "HSE06-D3(BJ) against r²SCAN+rVV10": {"on_each_member's_sign": {"agree": 20, "disagree": 0}, "on_each_pair's_order": {"agree": 176, "disagree": 1, "too_close_to_tell": 13}, "mean_difference": 0.007, "mean_absolute_difference_as_percent_of_the_mean_size": 3.8, "mean_absolute_difference_in_changes_between_members_as_percent_of_their_mean_size": 16.0}, "ωB97M-V against r²SCAN+rVV10": {"on_each_member's_sign": {"agree": 20, "disagree": 0}, "on_each_pair's_order": {"agree": 169, "disagree": 5, "too_close_to_tell": 16}, "mean_difference": 0.004, "mean_absolute_difference_as_percent_of_the_mean_size": 4.4, "mean_absolute_difference_in_changes_between_members_as_percent_of_their_mean_size": 18.3}, "RPBE against r²SCAN+rVV10": {"on_each_member's_sign": {"agree": 21, "disagree": 0}, "on_each_pair's_order": {"agree": 142, "disagree": 50, "too_close_to_tell": 18}, "mean_difference": -0.24, "mean_absolute_difference_as_percent_of_the_mean_size": 22.5, "mean_absolute_difference_in_changes_between_members_as_percent_of_their_mean_size": 74.8}, "CCSD(T) on a cluster against r²SCAN+rVV10": {"on_each_member's_sign": {"agree": 7, "disagree": 0}, "on_each_pair's_order": {"agree": 18, "disagree": 0, "too_close_to_tell": 3}, "mean_difference": -0.0229, "mean_absolute_difference_as_percent_of_the_mean_size": 4.1, "mean_absolute_difference_in_changes_between_members_as_percent_of_their_mean_size": 14.1}}}, {"quantity": "the saddle's energy from the gas, in eV", "methods_and_checks": [{"for": ["AlN(10-10), with one NH₂ on each top Al and one H on each top N", "TiN(111), with a full layer of NH in the places of the next N", "amorphous HfO₂ with 6.7 OH per nm²", "amorphous Ta₂O₅ with 4.7 OH per nm²", "hydroxylated anatase TiO₂(001), with 4.7 terminal OH per nm²", "hydroxylated bixbyite In₂O₃(111), with 3.4 bridging OH per nm²", "hydroxylated hexagonal La₂O₃(0001), with 10.0 OH per nm²", "hydroxylated monoclinic HfO₂(001), with 7.6 bridging OH per nm²", "hydroxylated monoclinic ZrO₂(001), with 7.5 bridging OH per nm²", "hydroxylated wurtzite ZnO(0001), with 5.6 bridging OH per nm²", "hydroxylated wurtzite ZnO(10-10), with 3.0 terminal OH, 3.0 bridging OH and 3.0 H₂O per nm²", "hydroxylated α-Al₂O₃(0001), with 15.3 bridging OH per nm²", "hydroxylated β-Ga₂O₃(010), with 5.8 terminal OH and 5.8 bridging OH per nm²"], "about": "Plane-wave PAW DFT on slabs in the DFT code, with no zero-point terms. A learned potential proposed the structures, r²SCAN+rVV10 converged them, and any other method is a single point on those. This sort of step missed our check against measurements. Against 4 measured apparent activation energies, of silanes with silica's OH and of water with Al–CH₃, with zero-point terms added, r²SCAN+rVV10 was off by 0.27 eV on average (31% of their mean size), and too low in 2. On the same structures the error was 0.26 eV (30%) in HSE06-D3(BJ), 0.28 eV (33%) in rev-vdW-DF2, 0.48 eV (56%) in RPBE. Of 5 differences over 0.3 eV between those cases, r²SCAN+rVV10 had the right sign in 3, and was off by 0.45 eV (55%) on average. One reference was measured in supercritical CO₂, and one is our slope through two measured rates. No barrier of a metal precursor, or on a nitride, was checked. As a rough test of energies, one molecule's ligand exchanges in r²SCAN+rVV10 released this share of a whole cycle's measured heat, which includes the film's condensation: 72% for Al₂O₃. RPBE has no dispersion term, so can put a state that dispersion binds, as it does a large adsorbed molecule, far too high. The methods' agreement is therefore also counted without it."}, {"for": ["Ge(100)-(2×1), with one H on each dimer atom"], "about": "Plane-wave PAW DFT on slabs in the DFT code, with no zero-point terms. A learned potential proposed the structures, r²SCAN+rVV10 converged them, and any other method is a single point on those. This sort of step hasn't been checked against measurements. Where 17 of our saddles' energies from the gas were set against experiments, mostly for small molecules on silicon and metals, r²SCAN+rVV10 was off by 0.38 eV on average (70% of their mean size), and too low in 16. On the same structures the error was 0.30 eV (55%) in rev-vdW-DF2, 0.28 eV (51%) in RPBE. RPBE has no dispersion term, so can put a state that dispersion binds, as it does a large adsorbed molecule, far too high. The methods' agreement is therefore also counted without it."}, {"for": ["Ge(100)-(2×1), with one OH and one H on each dimer, and every OH on the same side of the row", "amorphous SiO₂ with 4.1 OH per nm²", "α-cristobalite SiO₂(101) with 4.9 NH₂ per nm²", "α-cristobalite SiO₂(101) with 4.9 single silanols per nm²", "β-Si₃N₄(0001) with 6.0 NH₂ and 6.0 NH per nm²"], "about": "Plane-wave PAW DFT on slabs in the DFT code, with no zero-point terms. A learned potential proposed the structures, r²SCAN+rVV10 converged them, and any other method is a single point on those. This sort of step missed our check against measurements. Against 4 measured apparent activation energies, of silanes with silica's OH and of water with Al–CH₃, with zero-point terms added, r²SCAN+rVV10 was off by 0.27 eV on average (31% of their mean size), and too low in 2. On the same structures the error was 0.26 eV (30%) in HSE06-D3(BJ), 0.28 eV (33%) in rev-vdW-DF2, 0.48 eV (56%) in RPBE. Of 5 differences over 0.3 eV between those cases, r²SCAN+rVV10 had the right sign in 3, and was off by 0.45 eV (55%) on average. One reference was measured in supercritical CO₂, and one is our slope through two measured rates. No barrier of a metal precursor, or on a nitride, was checked. As a rough test of energies, one molecule's ligand exchanges in r²SCAN+rVV10 released this share of a whole cycle's measured heat, which includes the film's condensation: 72% for Al₂O₃. RPBE has no dispersion term, so can put a state that dispersion binds, as it does a large adsorbed molecule, far too high. The methods' agreement is therefore also counted without it. A value “on a cluster” is a hybrid's on the slab, corrected to the named method on a cluster that is cut from it, and so isn't independent of that hybrid's."}, {"for": ["Si(100)-(2×1), with one H on each dimer atom", "Si₀.₅Ge₀.₅(100)-(2×1), with one H on each dimer atom"], "about": "Plane-wave PAW DFT on slabs in the DFT code, with no zero-point terms. A learned potential proposed the structures, r²SCAN+rVV10 converged them, and any other method is a single point on those. This sort of step hasn't been checked against measurements. Where 17 of our saddles' energies from the gas were set against experiments, mostly for small molecules on silicon and metals, r²SCAN+rVV10 was off by 0.38 eV on average (70% of their mean size), and too low in 16. On the same structures the error was 0.30 eV (55%) in rev-vdW-DF2, 0.28 eV (51%) in RPBE. RPBE has no dispersion term, so can put a state that dispersion binds, as it does a large adsorbed molecule, far too high. The methods' agreement is therefore also counted without it. A value “on a cluster” is a hybrid's on the slab, corrected to the named method on a cluster that is cut from it, and so isn't independent of that hybrid's."}], "members": [{"member": "AlN(10-10), with one NH₂ on each top Al and one H on each top N", "note": "Its own record lists a doubt. Its largest rise ends at a product far above its lowest.", "r²SCAN+rVV10": -1.76, "HSE06-D3(BJ)": -1.97, "rev-vdW-DF2": -1.54, "RPBE": -0.39, "ωB97M-V": -1.71}, {"member": "Ge(100)-(2×1), with one H on each dimer atom", "note": "Its own record lists a doubt.", "r²SCAN+rVV10": 0.5, "HSE06-D3(BJ)": 0.33, "rev-vdW-DF2": 0.45, "RPBE": 1.31, "ωB97M-V": 0.78}, {"member": "Ge(100)-(2×1), with one OH and one H on each dimer, and every OH on the same side of the row", "r²SCAN+rVV10": -1.48, "CCSD(T) on a cluster": -1.36, "HSE06-D3(BJ)": -1.48, "rev-vdW-DF2": -1.34, "RPBE": -0.07, "ωB97M-V": -1.42}, {"member": "Si(100)-(2×1), with one H on each dimer atom", "r²SCAN+rVV10": 0.77, "CCSD(T) on a cluster": 0.97, "HSE06-D3(BJ)": 0.54, "rev-vdW-DF2": 0.73, "RPBE": 1.5, "ωB97M-V": 0.96}, {"member": "Si₀.₅Ge₀.₅(100)-(2×1), with one H on each dimer atom", "r²SCAN+rVV10": 0.69, "CCSD(T) on a cluster": 0.89, "HSE06-D3(BJ)": 0.45, "rev-vdW-DF2": 0.67, "RPBE": 1.46, "ωB97M-V": 0.88}, {"member": "TiN(111), with a full layer of NH in the places of the next N", "note": "Its own record lists a doubt. ", "r²SCAN+rVV10": -1.11, "rev-vdW-DF2": -0.98, "RPBE": 0.19}, {"member": "amorphous HfO₂ with 6.7 OH per nm²", "note": "Its own record lists a doubt. It lies at whichever site of one amorphous patch its own search chose, so a difference from another member can be that of their sites.", "r²SCAN+rVV10": -1.88, "HSE06-D3(BJ)": -2.08, "rev-vdW-DF2": -1.61, "RPBE": -0.42, "ωB97M-V": -1.84}, {"member": "amorphous SiO₂ with 4.1 OH per nm²", "note": "Its own record lists a doubt. It lies at whichever site of one amorphous patch its own search chose, so a difference from another member can be that of their sites.", "r²SCAN+rVV10": -1.21, "CCSD(T) on a cluster": -0.95, "HSE06-D3(BJ)": -1.13, "rev-vdW-DF2": -1.0, "RPBE": -0.08, "ωB97M-V": -1.01}, {"member": "amorphous Ta₂O₅ with 4.7 OH per nm²", "note": "Its own record lists a doubt. It lies at whichever site of one amorphous patch its own search chose, so a difference from another member can be that of their sites.", "r²SCAN+rVV10": -1.71, "HSE06-D3(BJ)": -1.86, "rev-vdW-DF2": -1.47, "RPBE": -0.63, "ωB97M-V": -1.73}, {"member": "hydroxylated anatase TiO₂(001), with 4.7 terminal OH per nm²", "r²SCAN+rVV10": -1.4, "HSE06-D3(BJ)": -1.44, "rev-vdW-DF2": -1.09, "RPBE": -0.03, "ωB97M-V": -1.2}, {"member": "hydroxylated bixbyite In₂O₃(111), with 3.4 bridging OH per nm²", "note": "Its own record lists a doubt. Its saddle is very loose, or another motion's.", "r²SCAN+rVV10": -2.06, "HSE06-D3(BJ)": -2.28, "rev-vdW-DF2": -1.69, "RPBE": -0.6, "ωB97M-V": -2.07}, {"member": "hydroxylated hexagonal La₂O₃(0001), with 10.0 OH per nm²", "note": "Its own record lists a doubt. Its barrier is out of a deeper well, in which a ligand has passed to the surface. Its saddle is very loose, or another motion's.", "r²SCAN+rVV10": -2.86, "HSE06-D3(BJ)": -3.08, "rev-vdW-DF2": -2.59, "RPBE": -1.59, "ωB97M-V": -2.85}, {"member": "hydroxylated monoclinic HfO₂(001), with 7.6 bridging OH per nm²", "r²SCAN+rVV10": -1.98, "HSE06-D3(BJ)": -2.11, "rev-vdW-DF2": -1.66, "RPBE": -0.27, "ωB97M-V": -1.93}, {"member": "hydroxylated monoclinic ZrO₂(001), with 7.5 bridging OH per nm²", "note": "Its own record lists a doubt.", "r²SCAN+rVV10": -1.85, "HSE06-D3(BJ)": -2.01, "rev-vdW-DF2": -1.57, "RPBE": -0.3, "ωB97M-V": -1.83}, {"member": "hydroxylated wurtzite ZnO(0001), with 5.6 bridging OH per nm²", "note": "Its value was withheld."}, {"member": "hydroxylated wurtzite ZnO(10-10), with 3.0 terminal OH, 3.0 bridging OH and 3.0 H₂O per nm²", "note": "Its own record lists a doubt. Its barrier is out of a deeper well, in which a bond has already changed.", "r²SCAN+rVV10": -2.07, "HSE06-D3(BJ)": -2.13, "rev-vdW-DF2": -1.74, "RPBE": -0.75, "ωB97M-V": -2.01}, {"member": "hydroxylated α-Al₂O₃(0001), with 15.3 bridging OH per nm²", "r²SCAN+rVV10": -1.86, "HSE06-D3(BJ)": -2.03, "rev-vdW-DF2": -1.67, "RPBE": -0.33, "ωB97M-V": -1.79}, {"member": "hydroxylated β-Ga₂O₃(010), with 5.8 terminal OH and 5.8 bridging OH per nm²", "note": "Its own record lists a doubt. A deeper minimum, in which a bond had already parted, isn't counted. Its largest rise ends at a product far above its lowest. Its barrier is out of a deeper well, in which a ligand has passed to the surface. Its saddle is very loose, or another motion's.", "r²SCAN+rVV10": -2.06, "HSE06-D3(BJ)": -2.1, "rev-vdW-DF2": -1.81, "RPBE": -0.6, "ωB97M-V": -2.1}, {"member": "α-cristobalite SiO₂(101) with 4.9 NH₂ per nm²", "note": "Its own record lists a doubt.", "r²SCAN+rVV10": -1.23, "CCSD(T) on a cluster": -1.08, "HSE06-D3(BJ)": -1.3, "rev-vdW-DF2": -1.05, "RPBE": -0.11, "ωB97M-V": -1.13}, {"member": "α-cristobalite SiO₂(101) with 4.9 single silanols per nm²", "note": "Its own record lists a doubt.", "r²SCAN+rVV10": -1.11, "CCSD(T) on a cluster": -0.97, "HSE06-D3(BJ)": -1.14, "rev-vdW-DF2": -0.93, "RPBE": -0.05, "ωB97M-V": -1.01}, {"member": "β-Si₃N₄(0001) with 6.0 NH₂ and 6.0 NH per nm²", "note": "Its own record lists a doubt. Its saddle is very loose, or another motion's.", "r²SCAN+rVV10": -0.98, "CCSD(T) on a cluster": -0.95, "HSE06-D3(BJ)": -1.17, "rev-vdW-DF2": -0.84, "RPBE": 0.17, "ωB97M-V": -0.98}], "agreement": {"margin": 0.03, "all methods but RPBE and CCSD(T) on a cluster": {"on_each_member's_sign": {"agree": 20, "disagree": 0}, "on_each_pair's_order": {"agree": 169, "disagree": 5, "too_close_to_tell": 16}}, "all methods": {"on_each_member's_sign": {"agree": 17, "disagree": 2, "too_close_to_tell": 1}, "on_each_pair's_order": {"agree": 152, "disagree": 20, "too_close_to_tell": 18}}, "rev-vdW-DF2 against r²SCAN+rVV10": {"on_each_member's_sign": {"agree": 20, "disagree": 0}, "on_each_pair's_order": {"agree": 177, "disagree": 0, "too_close_to_tell": 13}, "mean_difference": 0.196, "mean_absolute_difference_as_percent_of_the_mean_size": 13.5, "mean_absolute_difference_in_changes_between_members_as_percent_of_their_mean_size": 13.2}, "HSE06-D3(BJ) against r²SCAN+rVV10": {"on_each_member's_sign": {"agree": 19, "disagree": 0}, "on_each_pair's_order": {"agree": 157, "disagree": 1, "too_close_to_tell": 13}, "mean_difference": -0.129, "mean_absolute_difference_as_percent_of_the_mean_size": 8.9, "mean_absolute_difference_in_changes_between_members_as_percent_of_their_mean_size": 10.1}, "ωB97M-V against r²SCAN+rVV10": {"on_each_member's_sign": {"agree": 19, "disagree": 0}, "on_each_pair's_order": {"agree": 160, "disagree": 0, "too_close_to_tell": 11}, "mean_difference": 0.0816, "mean_absolute_difference_as_percent_of_the_mean_size": 5.7, "mean_absolute_difference_in_changes_between_members_as_percent_of_their_mean_size": 9.7}, "RPBE against r²SCAN+rVV10": {"on_each_member's_sign": {"agree": 17, "disagree": 2, "too_close_to_tell": 1}, "on_each_pair's_order": {"agree": 160, "disagree": 13, "too_close_to_tell": 17}, "mean_difference": 1.25, "mean_absolute_difference_as_percent_of_the_mean_size": 82.0, "mean_absolute_difference_in_changes_between_members_as_percent_of_their_mean_size": 30.2}, "CCSD(T) on a cluster against r²SCAN+rVV10": {"on_each_member's_sign": {"agree": 7, "disagree": 0}, "on_each_pair's_order": {"agree": 17, "disagree": 0, "too_close_to_tell": 4}, "mean_difference": 0.157, "mean_absolute_difference_as_percent_of_the_mean_size": 14.7, "mean_absolute_difference_in_changes_between_members_as_percent_of_their_mean_size": 8.4}}}, {"quantity": "the adsorption energy, in eV", "methods_and_checks": [{"for": ["AlN(10-10), with one NH₂ on each top Al and one H on each top N", "TiN(111), with a full layer of NH in the places of the next N", "amorphous HfO₂ with 6.7 OH per nm²", "amorphous Ta₂O₅ with 4.7 OH per nm²", "hydroxylated anatase TiO₂(001), with 4.7 terminal OH per nm²", "hydroxylated bixbyite In₂O₃(111), with 3.4 bridging OH per nm²", "hydroxylated hexagonal La₂O₃(0001), with 10.0 OH per nm²", "hydroxylated monoclinic HfO₂(001), with 7.6 bridging OH per nm²", "hydroxylated monoclinic ZrO₂(001), with 7.5 bridging OH per nm²", "hydroxylated wurtzite ZnO(0001), with 5.6 bridging OH per nm²", "hydroxylated wurtzite ZnO(10-10), with 3.0 terminal OH, 3.0 bridging OH and 3.0 H₂O per nm²", "hydroxylated α-Al₂O₃(0001), with 15.3 bridging OH per nm²", "hydroxylated β-Ga₂O₃(010), with 5.8 terminal OH and 5.8 bridging OH per nm²"], "about": "Plane-wave PAW DFT on slabs in the DFT code, with no zero-point terms. A learned potential proposed the structures, r²SCAN+rVV10 converged them, and any other method is a single point on those. This sort of step missed our check against measurements. Against 4 measured apparent activation energies, of silanes with silica's OH and of water with Al–CH₃, with zero-point terms added, r²SCAN+rVV10 was off by 0.27 eV on average (31% of their mean size), and too low in 2. On the same structures the error was 0.26 eV (30%) in HSE06-D3(BJ), 0.28 eV (33%) in rev-vdW-DF2, 0.48 eV (56%) in RPBE. Of 5 differences over 0.3 eV between those cases, r²SCAN+rVV10 had the right sign in 3, and was off by 0.45 eV (55%) on average. One reference was measured in supercritical CO₂, and one is our slope through two measured rates. No barrier of a metal precursor, or on a nitride, was checked. As a rough test of energies, one molecule's ligand exchanges in r²SCAN+rVV10 released this share of a whole cycle's measured heat, which includes the film's condensation: 72% for Al₂O₃. RPBE has no dispersion term, so can put a state that dispersion binds, as it does a large adsorbed molecule, far too high. The methods' agreement is therefore also counted without it."}, {"for": ["Ge(100)-(2×1), with one H on each dimer atom"], "about": "Plane-wave PAW DFT on slabs in the DFT code, with no zero-point terms. A learned potential proposed the structures, r²SCAN+rVV10 converged them, and any other method is a single point on those. This sort of step hasn't been checked against measurements. Where 17 of our saddles' energies from the gas were set against experiments, mostly for small molecules on silicon and metals, r²SCAN+rVV10 was off by 0.38 eV on average (70% of their mean size), and too low in 16. On the same structures the error was 0.30 eV (55%) in rev-vdW-DF2, 0.28 eV (51%) in RPBE. RPBE has no dispersion term, so can put a state that dispersion binds, as it does a large adsorbed molecule, far too high. The methods' agreement is therefore also counted without it."}, {"for": ["Ge(100)-(2×1), with one OH and one H on each dimer, and every OH on the same side of the row", "amorphous SiO₂ with 4.1 OH per nm²", "α-cristobalite SiO₂(101) with 4.9 NH₂ per nm²", "α-cristobalite SiO₂(101) with 4.9 single silanols per nm²", "β-Si₃N₄(0001) with 6.0 NH₂ and 6.0 NH per nm²"], "about": "Plane-wave PAW DFT on slabs in the DFT code, with no zero-point terms. A learned potential proposed the structures, r²SCAN+rVV10 converged them, and any other method is a single point on those. This sort of step missed our check against measurements. Against 4 measured apparent activation energies, of silanes with silica's OH and of water with Al–CH₃, with zero-point terms added, r²SCAN+rVV10 was off by 0.27 eV on average (31% of their mean size), and too low in 2. On the same structures the error was 0.26 eV (30%) in HSE06-D3(BJ), 0.28 eV (33%) in rev-vdW-DF2, 0.48 eV (56%) in RPBE. Of 5 differences over 0.3 eV between those cases, r²SCAN+rVV10 had the right sign in 3, and was off by 0.45 eV (55%) on average. One reference was measured in supercritical CO₂, and one is our slope through two measured rates. No barrier of a metal precursor, or on a nitride, was checked. As a rough test of energies, one molecule's ligand exchanges in r²SCAN+rVV10 released this share of a whole cycle's measured heat, which includes the film's condensation: 72% for Al₂O₃. RPBE has no dispersion term, so can put a state that dispersion binds, as it does a large adsorbed molecule, far too high. The methods' agreement is therefore also counted without it. A value “on a cluster” is a hybrid's on the slab, corrected to the named method on a cluster that is cut from it, and so isn't independent of that hybrid's."}, {"for": ["Si(100)-(2×1), with one H on each dimer atom", "Si₀.₅Ge₀.₅(100)-(2×1), with one H on each dimer atom"], "about": "Plane-wave PAW DFT on slabs in the DFT code, with no zero-point terms. A learned potential proposed the structures, r²SCAN+rVV10 converged them, and any other method is a single point on those. This sort of step hasn't been checked against measurements. Where 17 of our saddles' energies from the gas were set against experiments, mostly for small molecules on silicon and metals, r²SCAN+rVV10 was off by 0.38 eV on average (70% of their mean size), and too low in 16. On the same structures the error was 0.30 eV (55%) in rev-vdW-DF2, 0.28 eV (51%) in RPBE. RPBE has no dispersion term, so can put a state that dispersion binds, as it does a large adsorbed molecule, far too high. The methods' agreement is therefore also counted without it. A value “on a cluster” is a hybrid's on the slab, corrected to the named method on a cluster that is cut from it, and so isn't independent of that hybrid's."}], "members": [{"member": "AlN(10-10), with one NH₂ on each top Al and one H on each top N", "note": "Its own record lists a doubt. Its largest rise ends at a product far above its lowest.", "r²SCAN+rVV10": -2.47, "HSE06-D3(BJ)": -2.68, "rev-vdW-DF2": -2.17, "RPBE": -0.85, "ωB97M-V": -2.5}, {"member": "Ge(100)-(2×1), with one H on each dimer atom", "note": "Its own record lists a doubt.", "r²SCAN+rVV10": -0.87, "HSE06-D3(BJ)": -1.05, "rev-vdW-DF2": -0.79, "RPBE": 0.05, "ωB97M-V": -0.91}, {"member": "Ge(100)-(2×1), with one OH and one H on each dimer, and every OH on the same side of the row", "r²SCAN+rVV10": -2.37, "CCSD(T) on a cluster": -2.34, "HSE06-D3(BJ)": -2.43, "rev-vdW-DF2": -2.19, "RPBE": -1.11, "ωB97M-V": -2.43}, {"member": "Si(100)-(2×1), with one H on each dimer atom", "r²SCAN+rVV10": -0.72, "CCSD(T) on a cluster": -0.74, "HSE06-D3(BJ)": -0.89, "rev-vdW-DF2": -0.68, "RPBE": 0.06, "ωB97M-V": -0.77}, {"member": "Si₀.₅Ge₀.₅(100)-(2×1), with one H on each dimer atom", "r²SCAN+rVV10": -0.77, "CCSD(T) on a cluster": -0.81, "HSE06-D3(BJ)": -0.96, "rev-vdW-DF2": -0.7, "RPBE": 0.14, "ωB97M-V": -0.83}, {"member": "TiN(111), with a full layer of NH in the places of the next N", "note": "Its own record lists a doubt. ", "r²SCAN+rVV10": -2.04, "rev-vdW-DF2": -1.84, "RPBE": -0.8}, {"member": "amorphous HfO₂ with 6.7 OH per nm²", "note": "Its own record lists a doubt. It lies at whichever site of one amorphous patch its own search chose, so a difference from another member can be that of their sites.", "r²SCAN+rVV10": -2.78, "HSE06-D3(BJ)": -2.94, "rev-vdW-DF2": -2.45, "RPBE": -1.57, "ωB97M-V": -2.75}, {"member": "amorphous SiO₂ with 4.1 OH per nm²", "note": "Its own record lists a doubt. It lies at whichever site of one amorphous patch its own search chose, so a difference from another member can be that of their sites.", "r²SCAN+rVV10": -1.9, "CCSD(T) on a cluster": -1.82, "HSE06-D3(BJ)": -1.93, "rev-vdW-DF2": -1.69, "RPBE": -0.88, "ωB97M-V": -1.83}, {"member": "amorphous Ta₂O₅ with 4.7 OH per nm²", "note": "Its own record lists a doubt. In its adsorbed state a bond of the surface's own has already changed. It lies at whichever site of one amorphous patch its own search chose, so a difference from another member can be that of their sites.", "r²SCAN+rVV10": -2.9, "HSE06-D3(BJ)": -3.02, "rev-vdW-DF2": -2.66, "RPBE": -1.76, "ωB97M-V": -2.92}, {"member": "hydroxylated anatase TiO₂(001), with 4.7 terminal OH per nm²", "r²SCAN+rVV10": -2.22, "HSE06-D3(BJ)": -2.38, "rev-vdW-DF2": -2.0, "RPBE": -1.29, "ωB97M-V": -2.2}, {"member": "hydroxylated bixbyite In₂O₃(111), with 3.4 bridging OH per nm²", "note": "Its own record lists a doubt.", "r²SCAN+rVV10": -3.23, "HSE06-D3(BJ)": -3.37, "rev-vdW-DF2": -2.81, "RPBE": -1.75, "ωB97M-V": -3.27}, {"member": "hydroxylated hexagonal La₂O₃(0001), with 10.0 OH per nm²", "note": "Its own record lists a doubt. In its adsorbed state a bond of the surface's own has already changed. Its barrier is out of a deeper well, in which a ligand has passed to the surface.", "r²SCAN+rVV10": -4.06, "HSE06-D3(BJ)": -4.31, "rev-vdW-DF2": -3.6, "RPBE": -2.17, "ωB97M-V": -4.16}, {"member": "hydroxylated monoclinic HfO₂(001), with 7.6 bridging OH per nm²", "r²SCAN+rVV10": -2.92, "HSE06-D3(BJ)": -3.1, "rev-vdW-DF2": -2.52, "RPBE": -1.17, "ωB97M-V": -3.02}, {"member": "hydroxylated monoclinic ZrO₂(001), with 7.5 bridging OH per nm²", "note": "Its own record lists a doubt.", "r²SCAN+rVV10": -2.84, "HSE06-D3(BJ)": -3.01, "rev-vdW-DF2": -2.41, "RPBE": -0.81, "ωB97M-V": -2.92}, {"member": "hydroxylated wurtzite ZnO(0001), with 5.6 bridging OH per nm²", "note": "Its own record lists a doubt. In its adsorbed state a bond of the surface's own has already changed. Its barrier is out of a deeper well, in which a ligand has passed to the surface. ", "r²SCAN+rVV10": -3.76, "HSE06-D3(BJ)": -3.95, "rev-vdW-DF2": -3.29, "RPBE": -2.17, "ωB97M-V": -3.78}, {"member": "hydroxylated wurtzite ZnO(10-10), with 3.0 terminal OH, 3.0 bridging OH and 3.0 H₂O per nm²", "note": "Its own record lists a doubt. In its adsorbed state a bond of the surface's own has already changed. Its barrier is out of a deeper well, in which a bond has already changed.", "r²SCAN+rVV10": -2.71, "HSE06-D3(BJ)": -2.74, "rev-vdW-DF2": -2.23, "RPBE": -0.85, "ωB97M-V": -2.73}, {"member": "hydroxylated α-Al₂O₃(0001), with 15.3 bridging OH per nm²", "r²SCAN+rVV10": -2.99, "HSE06-D3(BJ)": -3.19, "rev-vdW-DF2": -2.71, "RPBE": -1.38, "ωB97M-V": -2.99}, {"member": "hydroxylated β-Ga₂O₃(010), with 5.8 terminal OH and 5.8 bridging OH per nm²", "note": "Its own record lists a doubt. A deeper minimum, in which a bond had already parted, isn't counted. Its largest rise ends at a product far above its lowest. Its barrier is out of a deeper well, in which a ligand has passed to the surface.", "r²SCAN+rVV10": -2.66, "HSE06-D3(BJ)": -2.63, "rev-vdW-DF2": -2.28, "RPBE": -0.52, "ωB97M-V": -2.6}, {"member": "α-cristobalite SiO₂(101) with 4.9 NH₂ per nm²", "note": "Its own record lists a doubt.", "r²SCAN+rVV10": -2.33, "CCSD(T) on a cluster": -2.3, "HSE06-D3(BJ)": -2.44, "rev-vdW-DF2": -2.15, "RPBE": -1.45, "ωB97M-V": -2.3}, {"member": "α-cristobalite SiO₂(101) with 4.9 single silanols per nm²", "note": "Its own record lists a doubt.", "r²SCAN+rVV10": -1.72, "CCSD(T) on a cluster": -1.67, "HSE06-D3(BJ)": -1.77, "rev-vdW-DF2": -1.52, "RPBE": -0.85, "ωB97M-V": -1.68}, {"member": "β-Si₃N₄(0001) with 6.0 NH₂ and 6.0 NH per nm²", "note": "Its own record lists a doubt.", "r²SCAN+rVV10": -2.4, "CCSD(T) on a cluster": -2.36, "HSE06-D3(BJ)": -2.56, "rev-vdW-DF2": -2.18, "RPBE": -1.35, "ωB97M-V": -2.37}], "agreement": {"margin": 0.03, "all methods but RPBE and CCSD(T) on a cluster": {"on_each_member's_sign": {"agree": 21, "disagree": 0}, "on_each_pair's_order": {"agree": 196, "disagree": 5, "too_close_to_tell": 9}}, "all methods": {"on_each_member's_sign": {"agree": 18, "disagree": 3}, "on_each_pair's_order": {"agree": 155, "disagree": 41, "too_close_to_tell": 14}}, "rev-vdW-DF2 against r²SCAN+rVV10": {"on_each_member's_sign": {"agree": 21, "disagree": 0}, "on_each_pair's_order": {"agree": 201, "disagree": 2, "too_close_to_tell": 7}, "mean_difference": 0.276, "mean_absolute_difference_as_percent_of_the_mean_size": 11.4, "mean_absolute_difference_in_changes_between_members_as_percent_of_their_mean_size": 16.0}, "HSE06-D3(BJ) against r²SCAN+rVV10": {"on_each_member's_sign": {"agree": 20, "disagree": 0}, "on_each_pair's_order": {"agree": 185, "disagree": 1, "too_close_to_tell": 4}, "mean_difference": -0.137, "mean_absolute_difference_as_percent_of_the_mean_size": 5.7, "mean_absolute_difference_in_changes_between_members_as_percent_of_their_mean_size": 8.1}, "ωB97M-V against r²SCAN+rVV10": {"on_each_member's_sign": {"agree": 20, "disagree": 0}, "on_each_pair's_order": {"agree": 185, "disagree": 0, "too_close_to_tell": 5}, "mean_difference": -0.017, "mean_absolute_difference_as_percent_of_the_mean_size": 1.9, "mean_absolute_difference_in_changes_between_members_as_percent_of_their_mean_size": 5.9}, "RPBE against r²SCAN+rVV10": {"on_each_member's_sign": {"agree": 18, "disagree": 3}, "on_each_pair's_order": {"agree": 159, "disagree": 38, "too_close_to_tell": 13}, "mean_difference": 1.34, "mean_absolute_difference_as_percent_of_the_mean_size": 55.6, "mean_absolute_difference_in_changes_between_members_as_percent_of_their_mean_size": 50.3}, "CCSD(T) on a cluster against r²SCAN+rVV10": {"on_each_member's_sign": {"agree": 7, "disagree": 0}, "on_each_pair's_order": {"agree": 20, "disagree": 0, "too_close_to_tell": 1}, "mean_difference": 0.0243, "mean_absolute_difference_as_percent_of_the_mean_size": 2.4, "mean_absolute_difference_in_changes_between_members_as_percent_of_their_mean_size": 5.8}}}, {"quantity": "the reaction energy, in eV", "methods_and_checks": [{"for": ["AlN(10-10), with one NH₂ on each top Al and one H on each top N", "TiN(111), with a full layer of NH in the places of the next N", "amorphous HfO₂ with 6.7 OH per nm²", "amorphous Ta₂O₅ with 4.7 OH per nm²", "hydroxylated anatase TiO₂(001), with 4.7 terminal OH per nm²", "hydroxylated bixbyite In₂O₃(111), with 3.4 bridging OH per nm²", "hydroxylated hexagonal La₂O₃(0001), with 10.0 OH per nm²", "hydroxylated monoclinic HfO₂(001), with 7.6 bridging OH per nm²", "hydroxylated monoclinic ZrO₂(001), with 7.5 bridging OH per nm²", "hydroxylated wurtzite ZnO(0001), with 5.6 bridging OH per nm²", "hydroxylated wurtzite ZnO(10-10), with 3.0 terminal OH, 3.0 bridging OH and 3.0 H₂O per nm²", "hydroxylated α-Al₂O₃(0001), with 15.3 bridging OH per nm²", "hydroxylated β-Ga₂O₃(010), with 5.8 terminal OH and 5.8 bridging OH per nm²"], "about": "Plane-wave PAW DFT on slabs in the DFT code, with no zero-point terms. A learned potential proposed the structures, r²SCAN+rVV10 converged them, and any other method is a single point on those. This sort of step missed our check against measurements. Against 4 measured apparent activation energies, of silanes with silica's OH and of water with Al–CH₃, with zero-point terms added, r²SCAN+rVV10 was off by 0.27 eV on average (31% of their mean size), and too low in 2. On the same structures the error was 0.26 eV (30%) in HSE06-D3(BJ), 0.28 eV (33%) in rev-vdW-DF2, 0.48 eV (56%) in RPBE. Of 5 differences over 0.3 eV between those cases, r²SCAN+rVV10 had the right sign in 3, and was off by 0.45 eV (55%) on average. One reference was measured in supercritical CO₂, and one is our slope through two measured rates. No barrier of a metal precursor, or on a nitride, was checked. As a rough test of energies, one molecule's ligand exchanges in r²SCAN+rVV10 released this share of a whole cycle's measured heat, which includes the film's condensation: 72% for Al₂O₃. RPBE has no dispersion term, so can put a state that dispersion binds, as it does a large adsorbed molecule, far too high. The methods' agreement is therefore also counted without it."}, {"for": ["Ge(100)-(2×1), with one H on each dimer atom"], "about": "Plane-wave PAW DFT on slabs in the DFT code, with no zero-point terms. A learned potential proposed the structures, r²SCAN+rVV10 converged them, and any other method is a single point on those. This sort of step hasn't been checked against measurements. Where 17 of our saddles' energies from the gas were set against experiments, mostly for small molecules on silicon and metals, r²SCAN+rVV10 was off by 0.38 eV on average (70% of their mean size), and too low in 16. On the same structures the error was 0.30 eV (55%) in rev-vdW-DF2, 0.28 eV (51%) in RPBE. RPBE has no dispersion term, so can put a state that dispersion binds, as it does a large adsorbed molecule, far too high. The methods' agreement is therefore also counted without it."}, {"for": ["Ge(100)-(2×1), with one OH and one H on each dimer, and every OH on the same side of the row", "amorphous SiO₂ with 4.1 OH per nm²", "α-cristobalite SiO₂(101) with 4.9 NH₂ per nm²", "α-cristobalite SiO₂(101) with 4.9 single silanols per nm²", "β-Si₃N₄(0001) with 6.0 NH₂ and 6.0 NH per nm²"], "about": "Plane-wave PAW DFT on slabs in the DFT code, with no zero-point terms. A learned potential proposed the structures, r²SCAN+rVV10 converged them, and any other method is a single point on those. This sort of step missed our check against measurements. Against 4 measured apparent activation energies, of silanes with silica's OH and of water with Al–CH₃, with zero-point terms added, r²SCAN+rVV10 was off by 0.27 eV on average (31% of their mean size), and too low in 2. On the same structures the error was 0.26 eV (30%) in HSE06-D3(BJ), 0.28 eV (33%) in rev-vdW-DF2, 0.48 eV (56%) in RPBE. Of 5 differences over 0.3 eV between those cases, r²SCAN+rVV10 had the right sign in 3, and was off by 0.45 eV (55%) on average. One reference was measured in supercritical CO₂, and one is our slope through two measured rates. No barrier of a metal precursor, or on a nitride, was checked. As a rough test of energies, one molecule's ligand exchanges in r²SCAN+rVV10 released this share of a whole cycle's measured heat, which includes the film's condensation: 72% for Al₂O₃. RPBE has no dispersion term, so can put a state that dispersion binds, as it does a large adsorbed molecule, far too high. The methods' agreement is therefore also counted without it. A value “on a cluster” is a hybrid's on the slab, corrected to the named method on a cluster that is cut from it, and so isn't independent of that hybrid's."}, {"for": ["Si(100)-(2×1), with one H on each dimer atom", "Si₀.₅Ge₀.₅(100)-(2×1), with one H on each dimer atom"], "about": "Plane-wave PAW DFT on slabs in the DFT code, with no zero-point terms. A learned potential proposed the structures, r²SCAN+rVV10 converged them, and any other method is a single point on those. This sort of step hasn't been checked against measurements. Where 17 of our saddles' energies from the gas were set against experiments, mostly for small molecules on silicon and metals, r²SCAN+rVV10 was off by 0.38 eV on average (70% of their mean size), and too low in 16. On the same structures the error was 0.30 eV (55%) in rev-vdW-DF2, 0.28 eV (51%) in RPBE. RPBE has no dispersion term, so can put a state that dispersion binds, as it does a large adsorbed molecule, far too high. The methods' agreement is therefore also counted without it. A value “on a cluster” is a hybrid's on the slab, corrected to the named method on a cluster that is cut from it, and so isn't independent of that hybrid's."}], "members": [{"member": "AlN(10-10), with one NH₂ on each top Al and one H on each top N", "note": "Its own record lists a doubt. Its largest rise ends at a product far above its lowest.", "r²SCAN+rVV10": -1.67, "HSE06-D3(BJ)": -1.93, "rev-vdW-DF2": -1.49, "RPBE": -0.57, "ωB97M-V": -1.73}, {"member": "Ge(100)-(2×1), with one H on each dimer atom", "note": "Its own record lists a doubt.", "r²SCAN+rVV10": 0.77, "HSE06-D3(BJ)": 0.52, "rev-vdW-DF2": 0.65, "RPBE": 0.92, "ωB97M-V": 0.75}, {"member": "Ge(100)-(2×1), with one OH and one H on each dimer, and every OH on the same side of the row", "r²SCAN+rVV10": -1.25, "CCSD(T) on a cluster": -1.32, "HSE06-D3(BJ)": -1.29, "rev-vdW-DF2": -1.13, "RPBE": -0.43, "ωB97M-V": -1.3}, {"member": "Si(100)-(2×1), with one H on each dimer atom", "r²SCAN+rVV10": 0.99, "CCSD(T) on a cluster": 0.93, "HSE06-D3(BJ)": 0.71, "rev-vdW-DF2": 0.85, "RPBE": 1.13, "ωB97M-V": 0.97}, {"member": "Si₀.₅Ge₀.₅(100)-(2×1), with one H on each dimer atom", "r²SCAN+rVV10": 0.97, "CCSD(T) on a cluster": 0.92, "HSE06-D3(BJ)": 0.69, "rev-vdW-DF2": 0.84, "RPBE": 1.13, "ωB97M-V": 0.96}, {"member": "TiN(111), with a full layer of NH in the places of the next N", "note": "Its own record lists a doubt. ", "r²SCAN+rVV10": -0.85, "rev-vdW-DF2": -0.77, "RPBE": -0.14}, {"member": "amorphous HfO₂ with 6.7 OH per nm²", "note": "Its own record lists a doubt. It lies at whichever site of one amorphous patch its own search chose, so a difference from another member can be that of their sites.", "r²SCAN+rVV10": -1.97, "HSE06-D3(BJ)": -2.08, "rev-vdW-DF2": -1.75, "RPBE": -1.24, "ωB97M-V": -1.97}, {"member": "amorphous SiO₂ with 4.1 OH per nm²", "note": "Its own record lists a doubt. It lies at whichever site of one amorphous patch its own search chose, so a difference from another member can be that of their sites.", "r²SCAN+rVV10": -1.38, "HSE06-D3(BJ)": -1.36, "rev-vdW-DF2": -1.22, "RPBE": -0.68, "ωB97M-V": -1.35}, {"member": "amorphous Ta₂O₅ with 4.7 OH per nm²", "note": "Its own record lists a doubt. It lies at whichever site of one amorphous patch its own search chose, so a difference from another member can be that of their sites.", "r²SCAN+rVV10": -2.06, "HSE06-D3(BJ)": -2.15, "rev-vdW-DF2": -1.87, "RPBE": -1.3, "ωB97M-V": -2.06}, {"member": "hydroxylated anatase TiO₂(001), with 4.7 terminal OH per nm²", "r²SCAN+rVV10": -1.63, "HSE06-D3(BJ)": -1.72, "rev-vdW-DF2": -1.45, "RPBE": -0.9, "ωB97M-V": -1.65}, {"member": "hydroxylated bixbyite In₂O₃(111), with 3.4 bridging OH per nm²", "note": "Its own record lists a doubt.", "r²SCAN+rVV10": -1.9, "HSE06-D3(BJ)": -2.11, "rev-vdW-DF2": -1.69, "RPBE": -1.13, "ωB97M-V": -1.91}, {"member": "hydroxylated hexagonal La₂O₃(0001), with 10.0 OH per nm²", "note": "Its own record lists a doubt. Its barrier is out of a deeper well, in which a ligand has passed to the surface.", "r²SCAN+rVV10": -2.43, "HSE06-D3(BJ)": -2.61, "rev-vdW-DF2": -2.23, "RPBE": -1.65, "ωB97M-V": -2.44}, {"member": "hydroxylated monoclinic HfO₂(001), with 7.6 bridging OH per nm²", "r²SCAN+rVV10": -2.45, "HSE06-D3(BJ)": -2.61, "rev-vdW-DF2": -2.18, "RPBE": -1.33, "ωB97M-V": -2.55}, {"member": "hydroxylated monoclinic ZrO₂(001), with 7.5 bridging OH per nm²", "note": "Its own record lists a doubt.", "r²SCAN+rVV10": -2.41, "HSE06-D3(BJ)": -2.57, "rev-vdW-DF2": -2.15, "RPBE": -1.28, "ωB97M-V": -2.51}, {"member": "hydroxylated wurtzite ZnO(0001), with 5.6 bridging OH per nm²", "note": "Its own record lists a doubt. In RPBE another of its products lies lower. Its barrier is out of a deeper well, in which a ligand has passed to the surface. ", "r²SCAN+rVV10": -2.29, "HSE06-D3(BJ)": -2.44, "rev-vdW-DF2": -2.06, "RPBE": -1.51, "ωB97M-V": -2.3}, {"member": "hydroxylated wurtzite ZnO(10-10), with 3.0 terminal OH, 3.0 bridging OH and 3.0 H₂O per nm²", "note": "Its own record lists a doubt. In RPBE another of its products lies lower. Its barrier is out of a deeper well, in which a bond has already changed.", "r²SCAN+rVV10": -1.93, "HSE06-D3(BJ)": -1.95, "rev-vdW-DF2": -1.61, "RPBE": -0.67, "ωB97M-V": -1.99}, {"member": "hydroxylated α-Al₂O₃(0001), with 15.3 bridging OH per nm²", "r²SCAN+rVV10": -1.84, "HSE06-D3(BJ)": -2.03, "rev-vdW-DF2": -1.71, "RPBE": -0.88, "ωB97M-V": -1.89}, {"member": "hydroxylated β-Ga₂O₃(010), with 5.8 terminal OH and 5.8 bridging OH per nm²", "note": "Its own record lists a doubt. A deeper minimum, in which a bond had already parted, isn't counted. Its largest rise ends at a product far above its lowest. Its barrier is out of a deeper well, in which a ligand has passed to the surface.", "r²SCAN+rVV10": -2.47, "HSE06-D3(BJ)": -2.54, "rev-vdW-DF2": -2.19, "RPBE": -1.42, "ωB97M-V": -2.49}, {"member": "α-cristobalite SiO₂(101) with 4.9 NH₂ per nm²", "note": "Its own record lists a doubt.", "r²SCAN+rVV10": -0.95, "HSE06-D3(BJ)": -1.03, "rev-vdW-DF2": -0.83, "RPBE": -0.26, "ωB97M-V": -0.96}, {"member": "α-cristobalite SiO₂(101) with 4.9 single silanols per nm²", "note": "Its own record lists a doubt.", "r²SCAN+rVV10": -1.33, "CCSD(T) on a cluster": -1.37, "HSE06-D3(BJ)": -1.35, "rev-vdW-DF2": -1.19, "RPBE": -0.6, "ωB97M-V": -1.33}, {"member": "β-Si₃N₄(0001) with 6.0 NH₂ and 6.0 NH per nm²", "note": "Its own record lists a doubt.", "r²SCAN+rVV10": -0.92, "HSE06-D3(BJ)": -1.12, "rev-vdW-DF2": -0.79, "RPBE": 0.1, "ωB97M-V": -0.99}], "agreement": {"margin": 0.03, "all methods but RPBE and CCSD(T) on a cluster": {"on_each_member's_sign": {"agree": 21, "disagree": 0}, "on_each_pair's_order": {"agree": 193, "disagree": 6, "too_close_to_tell": 11}}, "all methods": {"on_each_member's_sign": {"agree": 20, "disagree": 1}, "on_each_pair's_order": {"agree": 182, "disagree": 14, "too_close_to_tell": 14}}, "rev-vdW-DF2 against r²SCAN+rVV10": {"on_each_member's_sign": {"agree": 21, "disagree": 0}, "on_each_pair's_order": {"agree": 198, "disagree": 2, "too_close_to_tell": 10}, "mean_difference": 0.144, "mean_absolute_difference_as_percent_of_the_mean_size": 11.1, "mean_absolute_difference_in_changes_between_members_as_percent_of_their_mean_size": 11.9}, "HSE06-D3(BJ) against r²SCAN+rVV10": {"on_each_member's_sign": {"agree": 20, "disagree": 0}, "on_each_pair's_order": {"agree": 178, "disagree": 2, "too_close_to_tell": 10}, "mean_difference": -0.141, "mean_absolute_difference_as_percent_of_the_mean_size": 8.5, "mean_absolute_difference_in_changes_between_members_as_percent_of_their_mean_size": 9.2}, "ωB97M-V against r²SCAN+rVV10": {"on_each_member's_sign": {"agree": 20, "disagree": 0}, "on_each_pair's_order": {"agree": 179, "disagree": 0, "too_close_to_tell": 11}, "mean_difference": -0.0295, "mean_absolute_difference_as_percent_of_the_mean_size": 1.9, "mean_absolute_difference_in_changes_between_members_as_percent_of_their_mean_size": 3.3}, "RPBE against r²SCAN+rVV10": {"on_each_member's_sign": {"agree": 20, "disagree": 1}, "on_each_pair's_order": {"agree": 190, "disagree": 9, "too_close_to_tell": 11}, "mean_difference": 0.776, "mean_absolute_difference_as_percent_of_the_mean_size": 47.3, "mean_absolute_difference_in_changes_between_members_as_percent_of_their_mean_size": 29.2}, "CCSD(T) on a cluster against r²SCAN+rVV10": {"on_each_member's_sign": {"agree": 4, "disagree": 0}, "on_each_pair's_order": {"agree": 5, "disagree": 0, "too_close_to_tell": 1}, "mean_difference": -0.055, "mean_absolute_difference_as_percent_of_the_mean_size": 4.8, "mean_absolute_difference_in_changes_between_members_as_percent_of_their_mean_size": 1.1}}}]}